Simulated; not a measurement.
{"formula": "NbNiB3", "space_group": "Cmcm", "property": "magnetic moments under pressure", "method": {"name": "r²SCAN, from cells of slightly less and more volume with the shape and atoms relaxed, at 0 K", "program": "dft", "known_error": "In our tests of r²SCAN on three strongly magnetic metals, the net moment's fall with pressure was within 12% of the measured one in two of them, but three times too small in YFe₂, and in 29 crystals whose d ln m/d ln V was 1 or more, another meta-GGA found no magnetic order in half, and typically differed by a factor of two in the rest."}, "caution": "The crystal's structure or ground state is in some doubt; see the notes after the results.", "values": {"log_moment_slope_with_log_volume": null, "hydrostatic_bulk_modulus_GPa": 280}, "structure": {"cell": {"a": 3.225, "b": 17.903, "c": 3.054}, "sites": [["Nb", "4c", 0, 0.0756, 0.25], ["Ni", "4c", 0, 0.7934, 0.25], ["B", "4c", 0, 0.3717, 0.25], ["B", "4c", 0, 0.4749, 0.25], ["B", "4c", 0, 0.6788, 0.25]], "relaxed_in": "r²SCAN", "starting_structure": "a calculated one from the Open Quantum Materials Database"}, "ground_state": {"method": "r²SCAN", "program": "dft", "energy_above_hull_meV_per_atom": 41, "magnetic_order": "ferromagnetic", "kind_of_order_is_decided_in_this_method": false}, "notes_on_the_results": {"notes": ["With 2% less and more volume (steps of 0.02 in ln V), and the shape and atoms relaxed, in the same magnetic order, the pressure changes by +5.83 and −5.36 GPa, which is a bulk modulus of 280 GPa. Each 1% of volume changes a by 0.39%, b by 0.30% and c by 0.30%.", "The moments are too weak for a slope, at 0.044 μB per atom. From the squeezed cell to the stretched one, the integral of the spin density's size is 0.045, 0.044 and 0.043 μB per atom.", "The remaining notes are on the crystal's structure and ground state.", "The magnetic order is undecided, since the lowest states are too close to rank with confidence. DFT often gives a metal weak moments that the real one lacks, so this one's may not be real."]}, "run_times": {"this_property": ["r²SCAN relaxation in a fixed cell, 6 runs (10 atoms, 960 k-points, spin-polarised): from 14 s (1 step) to 24 s (4 steps) on 16 vCPUs (AMD EPYC), summing to 2.1 min."]}}